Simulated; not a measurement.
{"formula": "CaMgAgAu", "space_group": "F-43m", "property": "orbital make-up of the electronic states", "method": {"name": "r²SCAN, with Löwdin's projections of the states", "program": "our DFT code", "known_error": "In our tests on 61 crystals, our DFT code and VASP agreed within 0.05 eV on a centre and 1 point on a share nine times in ten, but another choice of orbitals often changes a share by 10 to 60% of itself, and typically moves a centre by 0.1 eV, or by 0.3 for an early metal's d and 0.7 for a metal's p."}, "notes": ["Our DFT code projects the states on free atoms' orbitals, made orthogonal by Löwdin's method, and our own script averages over energy, so counts and shares are approximate.", "A shell's centre is the mean energy of the middle 80% of its filled states, over all its element's atoms, and its marks are the means around their 10% and 90% points. Its count includes its share of the bonds, so a formally empty shell has one too.", "Energies are from the Fermi level, and states are counted down to −12 eV. A shell may have gaps between its marks, so its centre is a mean and needn't be a level. Weight in a distant band can pull a mark far out, and the centre too.", "Densities of states are of both spins, and are converged to about 5%, except beside narrow peaks and in dips. Those at the Fermi level are averaged over about 0.1 eV, so beside a steep edge they take in its tail.", "The empty d shell of Ca is projected on for the shares, and not for the counts.", "The d shell of Ca is wide enough to take in part of the neighbours' states, so its weight at the Fermi level can be too high.", "These states are calculated without spin–orbit coupling, which would split Au 5d."], "caution": "Some of these results are doubtful; see the notes after them.", "structure": {"cell": {"a": 6.957}, "sites": [["Ca", "4a", 0, 0, 0], ["Mg", "4b", 0.5, 0.5, 0.5], ["Ag", "4c", 0.25, 0.25, 0.25], ["Au", "4d", 0.75, 0.75, 0.75]], "relaxed_in": "r²SCAN", "starting_structure": "a calculated one from the Alexandria database"}, "values": {"filled_shells": {"Ag 4d": {"electrons_per_atom": 9.9, "centre_eV": -5.15, "lower_mark_eV": -5.6, "upper_mark_eV": -4.4}, "Au 5d": {"electrons_per_atom": 9.8, "centre_eV": -4.68, "lower_mark_eV": -5.4, "upper_mark_eV": -4.1}}, "states_at_the_fermi_level_per_eV_per_atom": 0.42, "mean_states_per_eV_per_atom_in_ranges_from_the_fermi_level": {"−1.5 to 0 eV": 0.32, "−0.3 to 0 eV": 0.43, "0 to 0.3 eV": 0.44, "0 to 1.5 eV": 0.42}, "shares_at_the_fermi_level_percent": {"Ca 3d": 31, "Au 5d": 3, "Ag 4d": 2, "the rest": 65}, "states_at_the_fermi_level_per_eV_per_atom_of_its_element": {"Ca 3d": 0.52, "Ag 4d": 0.025, "Au 5d": 0.045}}, "ground_state": {"method": "r²SCAN", "program": "our DFT code", "energy_above_hull_meV_per_atom": 68, "magnetic_order": "none"}, "notes_on_the_results": {"notes": ["Within 1.5 eV of the Fermi level the density of states, per eV and atom and averaged over about 0.1 eV, is highest (0.46) at +0.60 eV. Within 1.5 eV of the Fermi level it is lowest (0.25) at the upper end of that range.", "The rest of the states lies in shells that aren't named, such as most elements' outer s, or in no orbital, as between the atoms. At the Fermi level it is so large that the named shells are a poor description. Most metals' empty p shells aren't projected on, so their neighbours' counts and shares take in part of that weight."]}, "run_times": {"this_property": ["Our DFT code, r²SCAN single point with density of states, 2 runs (4 atoms, 9×9×9 k-mesh, 16×16×16 k-mesh for the density of states): 19 to 20 s each on 4 vCPUs (AMD EPYC).", "Of these, the runs added for the analysis of the shells (methods run: r²SCAN) used 76 vCPU-seconds.", "Of these, the runs added for the analysis of the Fermi level (methods run: r²SCAN) used 80 vCPU-seconds.", "A calculation may also rest on runs that weren't added for it."]}}